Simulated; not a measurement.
{"formula": "Fr2YbBr4", "space_group": "I4/mmm", "property": "a calculation that gave no result", "of": {"calculation": "an absorption spectrum with spin–orbit coupling", "settings": {"gap": "HSE06", "wavelength": 589, "thickness": 500}}, "method": {"name": "an absorption spectrum with spin–orbit coupling, for the crystal as relaxed in r²SCAN+rVV10", "program": "dft"}, "notes": ["The remaining notes are on the crystal's structure and ground state.", "Nearly all the compounds of Fr from which the hull is built are copies of like elements' compounds, so a missing competing phase is likelier than usual.", "r²SCAN binds trivalent Yb too weakly, by about 0.6 eV for each Yb atom beyond its usual error, and divalent YbCl₂ by 0.4, in our tests against measurement. It also puts Yb's filled 4f levels too high, which narrows the gap of a compound of divalent Yb or closes it.", "The ground state's two gaps alone don't show whether spin–orbit coupling has inverted the bands.", "With spin–orbit coupling a gap in r²SCAN+rVV10 is usually too narrow, unless the bands are inverted, so it needn't be nearer the real one than the gap without."], "caution": "The crystal's structure or ground state is in some doubt; see the notes after the results.", "structure": {"cell": {"a": 5.631, "c": 18.203}, "sites": [["Fr", "4e", 0, 0, 0.3576], ["Yb", "2a", 0, 0, 0], ["Br", "4c", 0, 0.5, 0], ["Br", "4e", 0, 0, 0.158]], "relaxed_in": "r²SCAN+rVV10", "starting_structure": "a guess, made by putting other elements into another crystal's structure, with its cell estimated from like compounds, by learned potentials and a fit to DFT's volumes"}, "ground_state": {"method": "r²SCAN+rVV10", "program": "dft", "energy_above_hull_meV_per_atom": 9, "magnetic_order": "none"}, "notes_on_the_results": {"notes": ["It stopped with an error.", "The remaining notes are on the crystal's structure and ground state.", "In r²SCAN+rVV10, a gap as narrow as this crystal's is often half the real one, or less."]}, "run_times": {"this_calculation": ["r²SCAN single point, 2 runs (7 atoms): 8 s (32 k-points) and 24 s (147 k-points) on 4 vCPUs.", "r²SCAN single point with band energies, 2 runs (7 atoms, 72 k-points): 28 s (bands at 3 k-points) and 39 s (bands at 58 k-points) on 4 vCPUs (Intel Xeon).", "r²SCAN+SOC single point with band energies (7 atoms, 75 k-points, with a search for the band edges over many further k-points): 2.0 min on 16 vCPUs (Intel Xeon).", "r²SCAN single point with independent-particle optics (7 atoms, 243 k-points, 6,561-point k-mesh for the optics, 54 empty bands): 4.5 min on 16 vCPUs (Intel Xeon).", "r²SCAN+SOC single point with independent-particle optics, stopped by an error, 3 runs (7 atoms, 243 k-points, 6,561-point k-mesh for the optics, 108 empty bands): 8.5 to 13 min each on 32 vCPUs, summing to 31 min.", "Together these used 18 vCPU-hours."]}}